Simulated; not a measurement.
{"formula": "La6Ir3Ge", "space_group": "P2_1/m", "property": "orbital make-up of the electronic states", "method": {"name": "r²SCAN, with Löwdin's projections of the states", "program": "our DFT code", "known_error": "In our tests on 61 crystals, our DFT code and VASP agreed within 0.05 eV on a centre and 1 point on a share nine times in ten, but another choice of orbitals often changes a share by 10 to 60% of itself, and typically moves a centre by 0.1 eV, or by 0.3 for an early metal's d and 0.7 for a metal's p."}, "notes": ["Our DFT code projects the states on free atoms' orbitals, made orthogonal by Löwdin's method, and our own script averages over energy, so counts and shares are approximate.", "A shell's centre is the mean energy of the middle 80% of its filled states, over all its element's atoms, and its marks are the means around their 10% and 90% points. Its count includes its share of the bonds, so a formally empty shell has one too.", "Energies are from the Fermi level, and states are counted down to −12 eV, or −17 for La 5d, Ge 4s and Ge 4p. A shell may have gaps between its marks, so its centre is a mean and needn't be a level. Weight in a distant band can pull a mark far out, and the centre too.", "Densities of states are of both spins, and are converged to about 5%, except beside narrow peaks and in dips. Those at the Fermi level are averaged over about 0.1 eV, so beside a steep edge they take in its tail.", "The rest of the states lies in shells that aren't named, such as most elements' outer s, or in no orbital, as between the atoms. Most metals' empty p shells aren't projected on, so their neighbours' counts and shares take in part of that weight.", "The d shell of La is wide enough to take in part of the neighbours' states, so its weight in the filled states and at the Fermi level can be too high.", "The f shell of La is empty in the free atom, so its count is mixed in from other states, and its weight in the filled states and at the Fermi level depends much on the projection.", "These states are calculated without spin–orbit coupling, which would split Ir 5d."], "structure": {"cell": {"a": 11.823, "b": 4.307, "c": 12.205, "beta": 108.09}, "sites": [["La", "2e", 0.0397, 0.25, 0.3961], ["La", "2e", 0.1013, 0.25, 0.9386], ["La", "2e", 0.3769, 0.25, 0.5414], ["La", "2e", 0.5797, 0.25, 0.9072], ["La", "2e", 0.7072, 0.25, 0.2385], ["La", "2e", 0.7727, 0.25, 0.7359], ["Ir", "2e", 0.0553, 0.25, 0.166], ["Ir", "2e", 0.3425, 0.25, 0.9159], ["Ir", "2e", 0.8105, 0.25, 0.501], ["Ge", "2e", 0.4514, 0.25, 0.3061]], "relaxed_in": "r²SCAN", "starting_structure": "a calculated one from the Alexandria database"}, "values": {"filled_shells": {"La 5d": {"electrons_per_atom": 2.1, "centre_eV": -2.25, "lower_mark_eV": -3.9, "upper_mark_eV": -0.4}, "La 4f": {"electrons_per_atom": 0.2, "centre_eV": -2.12, "lower_mark_eV": -3.2, "upper_mark_eV": -0.4}, "Ir 5d": {"electrons_per_atom": 8.0, "centre_eV": -2.68, "lower_mark_eV": -3.3, "upper_mark_eV": -2.1}, "Ge 4s": {"electrons_per_atom": 1.4, "centre_eV": -7.72, "lower_mark_eV": -7.9, "upper_mark_eV": -6.8}, "Ge 4p": {"electrons_per_atom": 3.0, "centre_eV": -1.42, "lower_mark_eV": -2.7, "upper_mark_eV": -0.6}}, "states_at_the_fermi_level_per_eV_per_atom": 0.62, "mean_states_per_eV_per_atom_in_ranges_from_the_fermi_level": {"−1.5 to 0 eV": 0.57, "−0.3 to 0 eV": 0.46, "0 to 0.3 eV": 0.65, "0 to 1.5 eV": 1.09}, "shares_at_the_fermi_level_percent": {"La 5d": 65, "La 4f": 6, "Ge 4p": 5, "Ir 5d": 5, "the rest": 19}, "states_at_the_fermi_level_per_eV_per_atom_of_its_element": {"La 5d": 0.66, "La 4f": 0.063, "Ir 5d": 0.098, "Ge 4s": 0.01, "Ge 4p": 0.31}}, "ground_state": {"method": "r²SCAN", "program": "our DFT code", "energy_above_hull_meV_per_atom": 14, "magnetic_order": "none"}, "notes_on_the_results": {"notes": ["Within 1.5 eV of the Fermi level the density of states, per eV and atom and averaged over about 0.1 eV, is highest (1.51) at +1.40 eV. Within 1.5 eV of the Fermi level it is lowest (0.30) at −0.95 eV."]}, "run_times": {"this_property": ["Our DFT code, r²SCAN single point with density of states (20 atoms, 96 k-points, 540-point k-mesh for the density of states): 2.5 min on 16 vCPUs (AMD EPYC)."]}}